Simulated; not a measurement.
{"series": "Knocking Si, kicked with any ligands of its own, off a rearranged form of amorphous SiO₂ with free OH, along the normal, after a modification (added HF)", "what_changes": "the coverage, and with it the site", "about": "These values are gathered from the members' own records, and the series may have further members that aren't given here. A pair of members is compared in the methods that have both. The methods disagree on it if two put it in opposite orders, each by more than any stated margin, and it's otherwise too close to tell if one is within that margin. Signs are counted likewise. A percentage is null where the mean size is within the margin. Agreement between methods doesn't show that they're right.", "quantities": [{"quantity": "the least kick that takes it off, in eV", "methods_and_checks": ["Molecular dynamics in r²SCAN in VASP, on few k-points, with each threshold found to within 3%. Where surfaces are compared, each has one site, chosen for its few bonds to the host, and beside a foreign atom if any is. It needn't be the easiest site. A group's atoms all get the same velocity, and the threshold for a recoil of just one of them could be quite different. A sample was searched again in other functionals. Three thresholds in r²SCAN were checked against electron-beam damage. A threshold's largest part is the energy to free an atom, which was checked by 24 elements' cohesive energies, without zero-point or spin–orbit terms. In r²SCAN those are a mean of 0.36 eV (6%) off, and the differences between elements 0.51 eV (25%), of which 94% have the right sign. The three thresholds meet the marks that were set beforehand, and those differences miss theirs, of 20%. Neither check has a surface of this sort, so it's unchecked."], "members": [{"member": "1 in the cell, or 0.7 per nm²: SiF(OH) from atom 71, with 2 bonds to O", "note": "SiFO(OH) leaves.", "r²SCAN": 18.1}, {"member": "2 in the cell, or 1.4 per nm²: SiF from atom 66, with 3 bonds to O", "note": "After a weaker kick it comes back while moving fast sideways, and might then bounce off.", "r²SCAN": 24.2}, {"member": "8 in the cell, or 5.5 per nm²: SiF₂(OH) from atom 76, with 1 bond to O", "note": "After a weaker kick it comes back while moving fast sideways, and might then bounce off. Its own record lists doubts.", "r²SCAN": 13.6}]}, {"quantity": "the frozen removal energy, in eV", "methods_and_checks": ["In VASP, on few k-points. The energy to take the kicked atoms far away with every atom frozen, theirs and the slab's, as single points on the r²SCAN structure. The slab and the free atoms are each neutral, and each the lowest that a few starting spins led to. The other methods start from r²SCAN's electronic states, and only rVV10 has long-range dispersion. Nothing relaxes, so it's more than a desorption energy. It can't be measured."], "members": [{"member": "1 in the cell, or 0.7 per nm²: SiF(OH) from atom 71, with 2 bonds to O", "r²SCAN": 11.03, "r²SCAN+rVV10": 11.21, "PBEsol": 11.06, "RPBE": 9.84, "HSE06": 10.8}, {"member": "2 in the cell, or 1.4 per nm²: SiF from atom 66, with 3 bonds to O", "r²SCAN": 15.98, "r²SCAN+rVV10": 16.12, "PBEsol": 16.01, "RPBE": 14.55, "HSE06": 15.83}, {"member": "8 in the cell, or 5.5 per nm²: SiF₂(OH) from atom 76, with 1 bond to O", "note": "Its own record lists doubts.", "r²SCAN": 7.5, "r²SCAN+rVV10": 7.73, "PBEsol": 7.62, "RPBE": 6.52, "HSE06": 7.37}], "agreement": {"margin": 0.1, "all methods": {"on_each_member's_sign": {"agree": 3, "disagree": 0}, "on_each_pair's_order": {"agree": 3, "disagree": 0}}, "r²SCAN+rVV10 against r²SCAN": {"on_each_member's_sign": {"agree": 3, "disagree": 0}, "on_each_pair's_order": {"agree": 3, "disagree": 0}, "mean_difference": 0.183, "mean_absolute_difference_as_percent_of_the_mean_size": 1.6, "mean_absolute_difference_in_changes_between_members_as_percent_of_their_mean_size": 1.1}, "PBEsol against r²SCAN": {"on_each_member's_sign": {"agree": 3, "disagree": 0}, "on_each_pair's_order": {"agree": 3, "disagree": 0}, "mean_difference": 0.06, "mean_absolute_difference_as_percent_of_the_mean_size": 0.5, "mean_absolute_difference_in_changes_between_members_as_percent_of_their_mean_size": 1.1}, "RPBE against r²SCAN": {"on_each_member's_sign": {"agree": 3, "disagree": 0}, "on_each_pair's_order": {"agree": 3, "disagree": 0}, "mean_difference": -1.2, "mean_absolute_difference_as_percent_of_the_mean_size": 10.4, "mean_absolute_difference_in_changes_between_members_as_percent_of_their_mean_size": 5.3}, "HSE06 against r²SCAN": {"on_each_member's_sign": {"agree": 3, "disagree": 0}, "on_each_pair's_order": {"agree": 3, "disagree": 0}, "mean_difference": -0.17, "mean_absolute_difference_as_percent_of_the_mean_size": 1.5, "mean_absolute_difference_in_changes_between_members_as_percent_of_their_mean_size": 1.2}}}]}